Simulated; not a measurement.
{"formula": "CaZn2Sb2", "space_group": "P-3m1", "property": "point defect", "of": {"defect": "Zn on Sb's site"}, "method": {"name": "DD-RSH-CAM supercell at one k-point, with the atoms held where r²SCAN+rVV10 left them after a search in PBEsol, and corrected for its size", "program": "VASP 6.6.1, with our DFT code for the band gap and the permittivities, and pydefect 0.10.1 for the correction"}, "notes": ["Those differ slightly, which adds to the error of any difference between the runs, and can by itself fail a check.", "Only the nearest neighbours are listed, so longer bonds may be left out.", "The remaining notes are on the crystal's structure and ground state.", "With spin–orbit coupling a gap in r²SCAN+rVV10 is usually too narrow, so it needn't be nearer the real one than the gap without."], "caution": "Some of these results are doubtful; see the notes after them.", "structure": {"cell": {"a": 4.42, "c": 7.413}, "sites": [["Ca", "1a", 0, 0, 0], ["Zn", "2d", "1/3", "2/3", 0.3684], ["Sb", "2d", "1/3", "2/3", 0.7422]], "relaxed_in": "r²SCAN+rVV10", "starting_structure": "a measured one from the Crystallography Open Database"}, "values": {"host_band_gap_eV": 0.58, "stable_charges": [0, -1], "further_charges_may_be_stable": true, "transition_levels": [{"charges": "0/-1", "above_valence_band_eV": null, "below_conduction_band_eV": null}]}, "ground_state": {"method": "r²SCAN+rVV10", "program": "our DFT code", "energy_above_hull_meV_per_atom": 0, "magnetic_order": "none"}, "notes_on_the_results": {"notes": ["Charges from +1 to −3 were calculated, in a supercell of 50 atoms whose images lie 10.7 Å apart. There, at one mean-value k-point, away from Γ, VASP relaxed 17 defect structures with PBEsol, and then, with r²SCAN+rVV10, the best at each charge that the defect held. A relaxation stops, often at its first step in the second functional, once it is predicted to gain under 4 meV more in the first or 8 meV in the second, and that gain is counted. One that runs out of steps may have up to 50 meV left. The size correction (after Kumagai and Oba) uses a static permittivity of 19 to 22 by axis, from our DFT code's perturbation theory with r²SCAN. That functional gives this crystal a direct gap of only 0.16 eV, so the permittivity is a rough one, from a coarse k-mesh that avoids the points of high symmetry.", "VASP then ran DD-RSH-CAM on five of the defect's structures and on the perfect cell, with the atoms held. Those are the states that were stable in r²SCAN or might become so, and the hybrid hasn't tested any other charge. The valence-band top is the perfect cell's highest level, moved by r²SCAN's step from its k-point to the true top, and the gap of 0.6 eV is DD-RSH-CAM's by our DFT code. Spin–orbit coupling is left out, and may narrow that gap by up to a few tenths of an eV. DD-RSH-CAM's share of exact exchange falls from 100% at short range to 7% at long range, which is the inverse of the crystal's electronic permittivity, and is half way between at 0.4 Å.", "A carrier that is widely spread in r²SCAN isn't shown to be localised in the hybrid. In so small a cell its exchange with itself and the size correction then make its level too deep, so that isn't settled. In our tests such acceptors came out 0.15 to 0.35 eV deeper than measured.", "A charge of +1 isn't counted, since its last carriers may belong to the host, and stay near the defect only in so small a cell. But it may be a real state of the defect.", "As the Fermi level rises through the gap, the defect's charge seems to go from +1 to 0, then −1. (+1/0) isn't settled, and came out 0.09 eV above the valence-band top and 0.49 eV below the conduction-band bottom. (0/−1) isn't settled, and came out 0.26 eV above the valence-band top and 0.32 eV below the conduction-band bottom.", "Counting from the valence-band top, the study from r²SCAN+rVV10's energies, in HSE06's gap of 0.5 eV, has (0/−1) shallow, under 0.01 eV from the valence-band top by a hydrogen-like model; (−1/−2) at 0.45 eV. That puts (−1/−2) 0.06 eV below HSE06's conduction-band bottom.", "At a charge of −1, it has 4 Zn at 2.40 to 2.55 Å and 3 Ca at 3.04 to 3.19 Å, where Sb had 4 Zn at 2.68 to 2.77 Å and 3 Ca at 3.19 Å. At a charge of 0, with one unpaired electron, it has 4 Zn at 2.41 to 2.57 Å and 3 Ca at 3.08 to 3.15 Å, where Sb had 4 Zn at 2.68 to 2.77 Å and 3 Ca at 3.19 Å. At a charge of +1, it has 4 Zn at 2.41 to 2.58 Å and 3 Ca at 3.13 to 3.23 Å, where Sb had 4 Zn at 2.68 to 2.77 Å and 3 Ca at 3.19 Å.", "The remaining notes are on the crystal's structure and ground state.", "In r²SCAN+rVV10, a gap as narrow as this crystal's is often half the real one, or less."], "on_the_method": {"known_error": "This sort of defect wasn't checked systematically, but donors' levels deeper than 0.1 eV were 0.4 eV from measured ones on average, and anion vacancies' 0.2 eV."}}, "run_times": {"this_property": ["Our DFT code, r²SCAN DFPT permittivity and Born charges with their ground state (5 atoms, 375 k-points, 1,458-point k-mesh for the density and further k-points of its own for the field's response): 40 s on 16 vCPUs (AMD EPYC).", "Our DFT code, RPA@r²SCAN dielectric matrix at one q-point with its ground state (5 atoms, 9 k-points, 1,126 empty bands, 150 eV screening cutoff): 12 s on 16 vCPUs (AMD EPYC).", "Our DFT code, DD-RSH-CAM single point (5 atoms, 144 k-points): 25 s on 16 vCPUs (AMD EPYC).", "Our DFT code, DD-RSH-CAM's screened stand-in single point with band energies (5 atoms, 144 k-points, bands at 4 k-points): 43 s on 16 vCPUs (AMD EPYC).", "Our DFT code, r²SCAN single point, 2 runs (5 atoms): 6 s (75 k-points) and 7 s (375 k-points) on 4 vCPUs (AMD EPYC).", "Our DFT code, r²SCAN single point with band energies, 3 runs (5 atoms, 240 k-points): from 7 s (bands at 3 k-points) to 18 s (bands at 139 k-points) on 4 vCPUs, summing to 33 s.", "Our DFT code, HSE06 single point (5 atoms, 144 k-points): 20 s on 16 vCPUs (AMD EPYC).", "Our DFT code, HSE06 single point with band energies (5 atoms, 144 k-points, bands at 4 k-points): 43 s on 16 vCPUs (AMD EPYC).", "Our DFT code, r²SCAN single point with band energies (5 atoms, 196 k-points, bands at 4 k-points): 7 s on 4 vCPUs (AMD EPYC).", "Our DFT code, r²SCAN DFPT permittivity and Born charges with their ground state (5 atoms, 75 k-points): 2.3 min on 4 vCPUs (AMD EPYC).", "Our DFT code, r²SCAN DFPT Γ-point phonons with their ground state (5 atoms, 75 k-points): 4.5 min on 4 vCPUs (AMD EPYC).", "pydefect, finite-size charge corrections, 23 runs: 2 to 4 s each on 4 vCPUs (AMD EPYC), summing to 55 s.", "Its runs, timed or not, include those on the perfect crystal, and the semilocal search for the defect's structures."]}}